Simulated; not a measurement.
{"formula": "Ca3In3Ga8", "space_group": "Immm", "property": "plasma frequency and Fermi velocity", "method": {"name": "r²SCAN", "program": "The DFT code and BoltzTraP2 26.3.1", "known_error": "In our tests on 28 metals, its plasma frequencies missed the measured ones by 13% in the median and were mostly too high, most of all in the magnets Fe and FeSn, at 1.7 and 2.6 times the measured."}, "notes": ["BoltzTraP2 interpolated the bands from 5940 irreducible k-points. The sums over the Fermi surface are at 300 K, without spin–orbit coupling. The plasma frequency is Drude's, unscreened. All electrons are taken to have one mean free path λ, which isn't calculated. Correlations that make electrons heavier are left out."], "structure": {"cell": {"a": 4.323, "b": 10.157, "c": 13.78}, "sites": [["Ca", "2a", 0, 0, 0], ["Ca", "4i", 0, 0, 0.3112], ["In", "2d", 0.5, 0, 0.5], ["In", "4h", 0, 0.2198, 0.5], ["Ga", "8l", 0, 0.2683, 0.1589], ["Ga", "8l", 0, 0.3765, 0.3346]], "relaxed_in": "r²SCAN", "starting_structure": "a calculated one from the Alexandria database"}, "values": {"plasma_frequency_eV": 4.86, "rms_fermi_velocity_1e5_m_per_s": 7.82, "resistivity_times_mean_free_path_1e-16_ohm_m2": 17.5, "lowest_plasma_frequency_eV": 3.77, "highest_plasma_frequency_eV": 5.48, "resistivity_times_mean_free_path_along_best_axis_1e-16_ohm_m2": 14.9, "resistivity_times_mean_free_path_along_worst_axis_1e-16_ohm_m2": 26.5}, "ground_state": {"method": "r²SCAN", "program": "dft", "energy_above_hull_meV_per_atom": 42, "magnetic_order": "none"}, "notes_on_the_results": {"notes": ["The plasma frequency is 5.48 eV along c, 5.16 along a and 3.77 along b, with a root mean square of 4.86. On their own k-mesh, these sums have 0.32 states per eV and atom at the Fermi level.", "The resistivity times λ is 14.9 × 10⁻¹⁶ Ω m² along a, 15.0 along c and 26.5 along b, with a harmonic mean of 17.5."]}, "run_times": {"this_property": ["r²SCAN single point with band energies, 14 runs (14 atoms, 135 k-points): from 13 s (bands at 54 k-points) to 1.9 min (bands at 1,980 k-points) on 16 vCPUs (AMD EPYC), summing to 12 min.", "BoltzTraP2, band interpolation and Boltzmann transport, 5 runs (14 atoms, 6 bands): from 5 s (54 irreducible k-points) to 26 s (2,236 irreducible k-points) on 4 vCPUs (AMD EPYC), summing to 52 s.", "BoltzTraP2, band interpolation and Boltzmann transport (14 atoms, 6 bands, 5,940 irreducible k-points): 2.1 min on 32 vCPUs (AMD EPYC).", "Together these used 4.3 vCPU-hours."]}}